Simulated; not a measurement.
{"material": "amorphous As₃₀S₇₀", "family": "infrared chalcogenide glasses", "design": {"base": "S", "second": "As", "second_percent": 30, "third": null, "third_percent": 0, "fourth": null, "fourth_percent": 0}, "nominal_atomic_percent": {"As": 30.0, "S": 70.0}, "method": "A learned potential (a NEP) cooled 6 melts of about 100 atoms (starting temperature 1200 K) at 0.7 K/ps, under 0.3 GPa, and another, PET-MAD, annealed them. r²SCAN+rVV10 then relaxed each glass's atoms and volume at 0 K. The melts were cooled under a load, which was chosen to bring six trial glasses near their measured densities. So fast a quench leaves more disorder than a real glass has, and the composition may really crystallise or unmix. VASP then calculated the cells in r²SCAN+rVV10 at one k-point, without spin. A cell counts as relaxed if no force is over 0.15 eV/Å. A learned potential proposes how the ions follow a strain or a field, and directions in which it slides are pinned. That can leave one cell's modulus a fifth too high. The moduli are Voigt's averages, an upper bound. Neighbours are counted within 0.4 Å of the sum of their covalent radii but not across four-membered rings, and their means are over the atoms. The mean bond length averages each kind of bond's median. The formation energy is from the elements' crystals and molecules, whose runs had their own cutoff and k-meshes, with no correction. The electrons' responses are plain r²SCAN's. The spectrum is of independent electrons on a finer mesh, with the empty bands raised by HSE06's shift. Tauc's line is fitted where α is 100,000 to 400,000 per cm. The index is at 1550 nm, from that spectrum alone. The index leaves out the defects' absorption, below the Tauc gap or under 0.25 eV in r²SCAN. A nearly gapless cell's index can be a fifth from the others'.", "check_against_measurements": {"summary": "Against measurements on chalcogenide films and glasses, this method's mean error, and its root-mean-square error in a change, were: density 3% low and 4% (32 cases, and 1 with no value); Young's modulus 14% low and 20% (32 cases); index 7% high and 11% (18 cases); dielectric constant κ 4% high and 24% (8 cases, and 2 with no value); Tauc gap 22% low and 29% (27 cases). Over amorphous materials of all sorts, they were 1% high and 2% for 50 bond lengths, and 1% high and 13% for 53 coordination numbers. Between like materials the Tauc gap did no better than predicting no change. There were too few cases to judge dielectric constant κ. No formation energy or thermal conductivity was compared.", "properties": {"density": {"bar": "met", "least_change_taken_as_resolved": "10%"}, "Young's modulus": {"bar": "missed, with an error in a change of 20%, against a bar of 13% and 44% for predicting no change", "least_change_taken_as_resolved": "22%"}, "refractive index": {"bar": "missed, with an error in a change of 11%, against a bar of 3.5% and 22% for predicting no change", "least_change_taken_as_resolved": "13%"}, "mean bond length": {"bar": "missed, with an error in a change of 2.7% among films, against a bar of 2% and 22% for predicting no change", "least_change_taken_as_resolved": "4%"}, "mean coordination number": {"bar": "missed, with an error in a change of 13% (15% among films), against a bar of 10% and 69% for predicting no change", "least_change_taken_as_resolved": "17%"}}, "failed": {"Tauc gap, between like materials": "an error in a change of 29%, against a bar of 9% and 24% for predicting no change"}}, "remarks": ["Tauc's line is fitted to the cells' mean r²SCAN spectrum of independent electrons, raised by that much, where α is 100,000 to 400,000 cm⁻¹."], "caution": "Some of these results are doubtful; see the notes after them.", "density_g_per_cm3": {"mean": 2.779, "standard_error": 0.03, "cells": 6}, "youngs_modulus_gpa": {"mean": 12.072, "standard_error": 1.278, "cells": 5}, "refractive_index": {"mean": 2.321, "standard_error": 0.02, "cells": 4}, "static_dielectric_constant": {"mean": 7.622, "standard_error": 0.607, "cells": 4}, "tauc_gap_ev": {"mean": 2.206, "standard_error": 0.072, "cells": 4}, "mean_coordination": {"mean": 2.29, "standard_error": 0.007, "cells": 6}, "mean_bond_length_angstrom": {"mean": 2.232, "standard_error": 0.001, "cells": 6}, "formation_energy_ev_per_atom": {"mean": -0.024, "standard_error": 0.002, "cells": 6}, "reuss_lower_bound_on_youngs_modulus_gpa": 9.091, "neighbours": {"As": {"S": {"number": 2.989, "median_distance_angstrom": 2.284}}, "S": {"As": {"number": 1.281, "median_distance_angstrom": 2.284}, "S": {"number": 0.705, "median_distance_angstrom": 2.043}}}, "spectrum": {"note": "Near and below the gap it includes the defect states that so fast a quench leaves.", "photon_energy_ev": [1.2, 1.7, 2.2, 2.7, 3.2, 3.7, 4.2, 4.7, 5.2], "epsilon_2": [0.135, 0.186, 0.108, 0.867, 2.759, 4.605, 5.762, 6.561, 6.871]}, "notes_on_the_results": {"remarks": ["Cell 3 gave no elastic constants. They came out unstable, which this method's noise can cause.", "Cell 2's response to a field is kept, but is doubtful. Its gap in r²SCAN is under 0.25 eV on the spectrum's finer mesh, and defect levels often inflate such a cell's ε∞, which here is 6.5.", "Where a cell's gap on that mesh is over 0.25 eV, ε∞ is 5.2, 5.6, 5.3.", "HSE06's highest filled and lowest empty levels at Γ, which may be a defect's, lie 2.62, 0.55, 2.23, 2.14 eV apart in the cells. It puts the six levels on each side of the gap 0.64 eV further apart, on average, than r²SCAN does.", "The cells' own indices are 2.276, 2.311, 2.373, 2.322, and those cells' mean density is 2.759 g/cm³."]}, "run_times": ["melt and quench on a learned NEP in LAMMPS, and an anneal on PET-MAD-S 1.6, 6 runs (100 atoms): 1,363 to 1,432 s each on 4 vCPUs (AMD EPYC).", "r²SCAN+rVV10 relaxation in VASP, 6 runs (100 atoms): 926 to 1,397 s each on 16 vCPUs (AMD EPYC).", "r²SCAN response to a field in VASP, 4 runs (100 atoms): 1,311 to 2,222 s each on 16 vCPUs (AMD EPYC, Intel Xeon).", "r²SCAN+rVV10 force constants in VASP, 4 runs (100 atoms): 555 to 1,522 s each on 16 vCPUs (AMD EPYC, Intel Xeon).", "r²SCAN+rVV10 elastic constants in VASP, 5 runs (100 atoms): 840 to 1,565 s each on 16 vCPUs (AMD EPYC, Intel Xeon).", "HSE06 levels in VASP, 4 runs (100 atoms): 151 to 201 s each on 16 vCPUs (AMD EPYC, Intel Xeon).", "r²SCAN optical spectrum in VASP, 4 runs (100 atoms): 553 to 643 s each on 16 vCPUs (AMD EPYC).", "r²SCAN+rVV10 elastic constants in VASP, with no result: 829 s on 16 vCPUs (Intel Xeon)."]}